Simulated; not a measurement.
{"formula": "MoTe2", "space_group": "P6_3mc", "property": "effective masses", "method": {"name": "r²SCAN+rVV10 without spin–orbit coupling or phonons, as the bare bands' conductivity masses, averaged over each edge's carriers at 300 K", "program": "The DFT code and BoltzTraP2 26.3.1", "known_error": "In our tests against HSE06 with spin–orbit coupling, r²SCAN's mean masses were 8% off for the electrons of 12 semiconductors and 13% off for the holes of nine, which were mostly too light."}, "notes": ["A carrier's mass is the harmonic mean over directions.", "The distance to the next band is the least at one k-point, among the states within 0.1 eV of the edge.", "Spin–orbit coupling on its heavy atoms can change the masses markedly.", "Coordinates of k are in the reciprocal axes of the conventional cell.", "The remaining notes are on the crystal's structure and ground state.", "Without spin–orbit coupling, a narrow gap in r²SCAN+rVV10 of a compound of Sb, Te, Hg or Tl can be too wide as well as too narrow."], "values": {"electron_mass_mₑ": 0.68, "electron_masses_by_direction_mₑ": {"in the ab plane": 0.68, "along c": 0.67}, "electron_density_of_states_mass_mₑ": 2.5, "effective_density_of_conduction_states_at_300_K_per_cm3": 9.7e+19, "conduction_bottom_at": "near k = (0.21, 0.19, 0)", "distance_to_the_next_conduction_band_eV": 0.0, "hole_mass_mₑ": 1.5, "hole_masses_by_direction_mₑ": {"in the ab plane": 1.4, "along c": 2.0}, "hole_density_of_states_mass_mₑ": 1.5, "effective_density_of_valence_states_at_300_K_per_cm3": 4.8e+19, "valence_top_at": "Γ", "distance_to_the_next_valence_band_eV": 0.0}, "structure": {"cell": {"a": 3.547, "c": 28.716}, "sites": [["Mo", "2b", "1/3", "2/3", 0], ["Mo", "2b", "1/3", "2/3", 0.2523], ["Te", "2a", 0, 0, 0.0624], ["Te", "2a", 0, 0, 0.4376], ["Te", "2b", "1/3", "2/3", 0.6899], ["Te", "2b", "1/3", "2/3", 0.8147]], "relaxed_in": "r²SCAN+rVV10", "starting_structure": "a calculated one from the Open Quantum Materials Database"}, "ground_state": {"method": "r²SCAN+rVV10", "program": "dft", "energy_above_hull_meV_per_atom": 8, "magnetic_order": "none"}, "notes_on_the_results": {"notes": ["The remaining notes are on the crystal's structure and ground state.", "The crystal lies 8 meV per atom above another structure of this formula, a measured one (COD 9009147) in space group P6_3/mmc."]}, "run_times": {"this_property": ["r²SCAN+rVV10 single point with band energies, 6 runs (12 atoms, 49 k-points): from 12 s (bands at 38 k-points) to 52 s (bands at 320 k-points) on 16 vCPUs, summing to 3.5 min.", "r²SCAN+rVV10 single point with band energies (12 atoms, 49 k-points, bands at 1 k-point): 13 s on 4 vCPUs (AMD EPYC).", "BoltzTraP2, band interpolation and Boltzmann transport (12 atoms, 8 bands, 592 irreducible k-points): 45 s on 4 vCPUs (Intel Xeon).", "Together these used 61 vCPU-minutes."]}}